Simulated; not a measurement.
{"formula": "Y4ZnInO", "space_group": "Cmcm", "property": "electric field gradients and quadrupole couplings", "method": {"name": "r²SCAN", "program": "dft", "known_error": "In our tests on 74 crystals, 83 quadrupole couplings of various elements lay typically 10% from the measured ones, and within 25% four times in five, though small ones can be far off."}, "notes": ["The gradients are for atoms at rest. Vzz is the tensor's principal value of largest size. A coupling is the size of eQVzz/h, for the isotope's tabulated quadrupole moment Q (Stone, IAEA, INDC(NDS)-0833, 2021). A site's number counts its element's sites in the structure's order.", "Spin–orbit coupling is left out, which can move the gradients at and beside In. In our tests it moved some heavy elements' by next to nothing, and Bi's in Bi₂Se₃ by over half."], "caution": "Some of these results are doubtful; see the notes after them.", "structure": {"cell": {"a": 6.524, "b": 15.747, "c": 6.543}, "sites": [["Y", "4c", 0, 0.0678, 0.25], ["Y", "4c", 0, 0.4175, 0.25], ["Y", "8d", 0.25, 0.25, 0], ["Zn", "4c", 0, 0.8788, 0.25], ["In", "4c", 0, 0.6119, 0.25], ["O", "4c", 0, 0.2555, 0.25]], "relaxed_in": "r²SCAN", "starting_structure": "a calculated one from the Alexandria database"}, "values": {"sites": {"Y1": {"Vzz_1e21_V_per_m2": 5.98, "asymmetry": 0.26}, "Y2": {"Vzz_1e21_V_per_m2": 0.61, "asymmetry": 0.2}, "Y3": {"Vzz_1e21_V_per_m2": -6.11, "asymmetry": 0.56}, "Zn": {"Vzz_1e21_V_per_m2": 2.72, "asymmetry": 0.21, "isotope": "67Zn", "quadrupole_coupling_size_MHz": 8.02, "highest_NQR_line_MHz": 2.38}, "In": {"Vzz_1e21_V_per_m2": -0.92, "asymmetry": 0.92, "Vzz_axis": "along b (towards a neighbouring Y)", "isotope": "115In", "quadrupole_coupling_size_MHz": 17.1, "highest_NQR_line_MHz": 2.65}, "O": {"Vzz_1e21_V_per_m2": 3.98, "asymmetry": 0.01, "isotope": "17O", "quadrupole_coupling_size_MHz": 2.46, "highest_NQR_line_MHz": 0.739}}}, "ground_state": {"method": "r²SCAN", "program": "dft", "energy_above_hull_meV_per_atom": 93, "magnetic_order": "none"}, "notes_on_the_results": {"notes": ["By Löwdin's projections, In's p orbital along the axis of Vzz holds 0.97 electrons, and the two across it 0.99 each on average. These counts move charge from anions to cations, so they compare only between sites with like neighbours, and to about 0.03 electron. In our tests an imbalance of under 0.2 electron followed the gradient poorly.", "At Y1, Y2, Y3, Zn and O, a coarser mesh of k-points may change the gradient by up to a quarter, or by 0.04 × 10²¹ V/m² where it is small.", "Where the asymmetry is near 1, Vzz's sign and axis say little."]}, "run_times": {"this_property": ["r²SCAN single point with electric field gradients, 2 runs (14 atoms): 15 s (288 k-points) and 29 s (560 k-points) on 16 vCPUs (Intel Xeon).", "r²SCAN single point (14 atoms, 288 k-points): 25 s on 16 vCPUs (Intel Xeon).", "Together these used 18 vCPU-minutes."]}}